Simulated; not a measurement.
{"formula": "Li5Mn3O8", "space_group": "P1", "property": "band gap", "method": {"name": "HSE06, without phonons or spin–orbit coupling", "program": "dft", "known_error": "In our tests on 44 magnetic insulators of 3d metals, HSE06 missed the measured gap, mostly an edge of absorption, by 0.7 eV on average, and was usually too wide."}, "notes": ["Whether the gap is direct is judged in the zone of the magnetic cell, which is twice as large as the crystal's primitive cell and folds its bands.", "Excitations within a partly filled d shell can absorb light far below this gap.", "The remaining notes are on the crystal's structure and ground state.", "r²SCAN+U can choose the wrong magnetic order, or give one to a crystal that really has none."], "values": {"band_gap_eV": 2.54, "gap_type": "indirect", "least_direct_gap_eV": 2.8, "sizes_of_the_largest_moments_within_atomic_spheres_μB": {"Mn": 3.31}}, "structure": {"cell": {"a": 4.915, "b": 4.999, "c": 5.846, "alpha": 91.32, "beta": 91.3, "gamma": 108.51}, "sites": [["Li", "1a", 0, 0, 0], ["Li", "1a", -0.0009, 0.493, 0.7628], ["Li", "1a", 0.0022, 0.0053, 0.5312], ["Li", "1a", 0.4828, 0.9887, 0.7776], ["Li", "1a", 0.5112, 0.0043, 0.2616], ["Mn", "1a", 0.0061, 0.51, 0.2577], ["Mn", "1a", 0.5002, 0.5019, 0.5167], ["Mn", "1a", 0.5009, 0.499, 0.0037], ["O", "1a", 0.2515, 0.7334, 0.4949], ["O", "1a", 0.2535, 0.7212, 0.0289], ["O", "1a", 0.2658, 0.2902, 0.2543], ["O", "1a", 0.2664, 0.2533, 0.7848], ["O", "1a", 0.7126, 0.7245, 0.7727], ["O", "1a", 0.7522, 0.2805, 0.025], ["O", "1a", 0.7682, 0.2908, 0.4846], ["O", "1a", 0.7679, 0.7388, 0.2386]], "relaxed_in": "r²SCAN+U (U = 1.7 eV on Mn)", "starting_structure": "a calculated one from the Alexandria database"}, "ground_state": {"method": "r²SCAN+U", "program": "dft", "energy_above_hull_meV_per_atom": 30, "band_gap_eV": 1.23, "magnetic_order": "antiferromagnetic"}, "run_times": {"this_property": ["HSE06 single point with band energies (32 atoms, 32 k-points, bands at 5 k-points, spin-polarised): 3.2 min on 16 vCPUs (Intel Xeon)."]}}